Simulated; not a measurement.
{"formula": "Sr2V2O7", "space_group": "C2/m", "property": "point defect", "of": {"defect": "Mo on V's site"}, "method": {"name": "HSE06 supercell at one k-point, with the atoms held where r²SCAN left them after a search in PBEsol, and corrected for its size", "program": "VASP 6.6.1, with our DFT code for the band gap and the permittivities, and pydefect 0.10.1 for the correction"}, "notes": ["Charges from +1 to −1 were calculated, in a supercell of 55 atoms whose images lie 9.7 Å apart. There, at one mean-value k-point, away from Γ, VASP relaxed ten defect structures with PBEsol, and then, with r²SCAN, the best at each charge that the defect held. A relaxation stops, often at its first step in the second functional, once it is predicted to gain under 4 meV more in the first or 8 meV in the second, and that gain is counted. One that runs out of steps may have up to 50 meV left. The size correction (after Kumagai and Oba) uses a static permittivity of 7.9 to 9.2 by axis.", "Only the nearest neighbours are listed, so longer bonds may be left out.", "In such a compound of V, HSE06's gap may be too wide as well as too narrow, and the levels' depths err with it.", "The remaining notes are on the crystal's structure and ground state.", "In our tests on thirteen oxides of pentavalent V, the gap in r²SCAN was from 13% narrower than the measured one to 30% wider, and more often wider."], "caution": "Some of these results are doubtful; see the notes after them.", "values": {"host_band_gap_eV": 4.89, "stable_charges": [1, 0], "transition_levels": [{"charges": "+1/0", "above_valence_band_eV": 3.84, "below_conduction_band_eV": 1.05}]}, "structure": {"cell": {"a": 7.604, "b": 9.711, "c": 4.994, "beta": 101.29}, "sites": [["Sr", "4g", 0, 0.3012, 0], ["V", "4i", 0.2186, 0, 0.4168], ["O", "2c", 0, 0, 0.5], ["O", "4i", 0.3717, 0, 0.7096], ["O", "8j", 0.2408, 0.143, 0.2331]], "relaxed_in": "r²SCAN", "starting_structure": "a calculated one from the Alexandria database"}, "ground_state": {"method": "r²SCAN", "program": "our DFT code", "energy_above_hull_meV_per_atom": 26, "magnetic_order": "none"}, "notes_on_the_results": {"notes": ["VASP then ran HSE06 on two of the defect's structures and on the perfect cell, with the atoms held. Those are the states that were stable in r²SCAN or might become so, with any other spin that lay lowest in PBEsol but that neither of the two could hold, and the hybrid hasn't tested any other charge. The valence-band top is the perfect cell's highest level, moved by r²SCAN's step from its k-point to the true top, and the gap of 4.9 eV is HSE06's by our DFT code.", "As the Fermi level rises through the gap, the defect's charge goes from +1 to 0. (+1/0) lies 3.84 eV above the valence-band top and 1.05 eV below the conduction-band bottom. No negative state was found to be stable in the gap.", "Counting from the valence-band top, the study from r²SCAN's energies, in the same gap, has (+1/0) at 3.77 eV.", "At a charge of +1, it has 4 O at 1.74 to 1.81 Å, where V had 4 O at 1.68 to 1.79 Å. At a charge of 0, with one unpaired electron and 82% of the atoms' spin on one Mo and one V, it has 4 O at 1.77 to 1.84 Å, where V had 4 O at 1.68 to 1.79 Å.", "Where Mo has a partly filled d or f shell, its levels are less sure, since its structures and spins come from semilocal functionals, and a hybrid too can misplace such a shell. At a charge of −1 the extra electrons spread widely from each of the search's usual starting structures that settled in PBEsol, whose conduction band lies too low. A DX centre isn't ruled out.", "The remaining notes are on the crystal's structure and ground state.", "The crystal lies 26 meV per atom above another structure of this formula, in space group P4_1."], "on_the_method": {"known_error": "Twenty donors' levels were 0.13 eV from measured ones on average, but the eight deeper than 0.1 eV were 0.3 off and the worst 1.2."}}, "run_times": {"this_property": ["Our DFT code, r²SCAN single point (11 atoms, 48 k-points): 9 s on 4 vCPUs (AMD EPYC).", "Our DFT code, HSE06 single point with band energies (11 atoms, 36 k-points, bands at 4 k-points): 41 s on 16 vCPUs (AMD EPYC).", "Our DFT code, r²SCAN single point with band energies (11 atoms, 135 k-points, bands at 4 k-points): 10 s on 4 vCPUs (AMD EPYC).", "Our DFT code, r²SCAN DFPT Γ-point phonons, permittivity and Born charges with their ground state (11 atoms, 48 k-points, further k-points of its own for the field's response): 23 s on 16 vCPUs (AMD EPYC).", "pydefect, finite-size charge corrections, 11 runs: 2 to 3 s each on 4 vCPUs, summing to 23 s.", "Its runs, timed or not, include those on the perfect crystal, and the semilocal search for the defect's structures."]}}